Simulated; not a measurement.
{"formula": "MgAu4Zn2Al", "space_group": "R-3m", "property": "relaxed structure and formation energy", "method": {"name": "r²SCAN", "program": "our DFT code", "known_error": "On alloys and other crystals with few anions or none in our tests, it missed measured formation enthalpies by 0.05 eV per atom and volumes by 1.5% on average. Its competing phases and elements may have used any of our builds. Put on one zero, their energies agreed within 0.13 meV per atom in nine of ten, but about one magnetic run in fifty ended in another state."}, "notes": ["A learned potential took the relaxation's first steps, and DFT finished it. No distortion of lower symmetry was looked for, except any that an order of spins or orbitals brings, so the crystal may be unstable against one.", "The values with spin–orbit coupling rest on a further run, with no atom moved. All the others leave it out. In our tests on six compounds, our DFT code and VASP differed by 0.01 eV per atom on average in the coupling's effect on the formation energy.", "The hull is built from a list of measured and predicted phases of these elements, in the same method. Most of those were relaxed by a learned potential and then loosely by DFT, which in a few left the potential's cell as it was.", "In our tests the cohesive energies of 22 transition metals missed by 0.4 eV per atom on average, and a compound carries its elements' errors in proportion.", "The states at the Fermi level are averaged over about 0.1 eV.", "A label such as Au1 counts that element's sites, in the structure's order.", "The formation energy is relative to hcp Mg, fcc Au, hcp Zn and fcc Al.", "Our list of phases has no other structure of this formula, so none was compared."], "structure": {"cell": {"a": 4.5, "c": 22.091}, "sites": [["Mg", "3a", 0, 0, 0], ["Au", "6c", 0, 0, 0.1293], ["Au", "6c", 0, 0, 0.3804], ["Zn", "6c", 0, 0, 0.2549], ["Al", "3b", 0, 0, 0.5]], "relaxed_in": "r²SCAN", "before_relaxation": {"source": "a calculated one from the Alexandria database", "space_group": "R-3m", "cell": {"a": 4.543, "c": 22.457}, "sites": [["Mg", "3a", 0, 0, 0], ["Au", "6c", 0, 0, 0.1288], ["Au", "6c", 0, 0, 0.3809], ["Zn", "6c", 0, 0, 0.2549], ["Al", "3b", 0, 0, 0.5]]}}, "values": {"formation_energy_eV_per_atom": -0.355, "energy_above_hull_meV_per_atom": 27, "cohesive_energy_eV_per_atom": 3.1, "band_gap_eV": 0.0, "states_at_fermi_level_per_eV_per_atom": 0.24, "unenhanced_sommerfeld_coefficient_mJ_per_K2_per_mol_of_atoms": 0.56, "density_g_per_cm3": 12.47, "volume_Å3_per_atom": 16.14, "magnetic_order": "none", "formation_energy_with_spin_orbit_eV_per_atom": -0.367, "band_gap_with_spin_orbit_eV": 0.0, "states_at_fermi_level_with_spin_orbit_per_eV_per_atom": 0.24, "dimensions_of_bonding": 3, "is_polar": false, "nearest_neighbours_Å": {"Au–Al": 2.64, "Au–Zn": 2.69, "Mg–Au": 2.8}, "neighbours": {"Mg": "8 Au (6 at 2.80 and 2 at 2.86 Å) and 6 Zn at 3.12 Å", "Au1": "3 Al at 2.73 Å, 4 Zn (1 at 2.77 and 3 at 2.83 Å), 1 Mg at 2.86 Å and 6 Au (3 at 3.08 and 3 at 3.17 Å)", "Au2": "1 Al at 2.64 Å, 4 Zn (3 at 2.69 and 1 at 2.77 Å), 3 Mg at 2.80 Å and 3 Au at 3.17 Å", "Zn": "8 Au (3 at 2.69, 2 at 2.77 and 3 at 2.83 Å) and 3 Mg at 3.12 Å", "Al": "8 Au (2 at 2.64 and 6 at 2.73 Å) [cube]"}, "shortest_distances_of_other_pairs_Å": {"Zn–Al": 3.25}, "lowest_mixture_of_other_formulas": [{"formula": "MgAu2Al", "space_group": "P6_3/mmc", "share_of_atoms": 0.5, "formation_energy_eV_per_atom": -0.532, "structure_is_by_analogy": true}, {"formula": "AuZn", "space_group": "P2_13", "share_of_atoms": 0.5, "formation_energy_eV_per_atom": -0.232, "structure_is_by_analogy": true}], "energy_above_that_mixture_meV_per_atom": 27}, "notes_on_the_results": {"notes": ["The AuZn in the mixture lies 10 meV per atom below a measured form, which is in space group Pm-3m (COD 1510322).", "No lower state came from starting with parallel spins."]}, "run_times": {"relaxation_and_ground_state": ["The learned potential PET-MAD, first guess at the structure, which DFT may not use (8 atoms): 12 s on 4 vCPUs (AMD EPYC).", "Our DFT code, r²SCAN single point, 5 runs (8 atoms): from 9 s (64 k-points, spin-polarised) to 18 s (864 k-points) on 4 vCPUs (AMD EPYC), summing to 57 s.", "Our DFT code, r²SCAN relaxation (8 atoms, 256 k-points, 5 steps): 15 s on 4 vCPUs (AMD EPYC).", "Our DFT code, r²SCAN single point with band energies (8 atoms, 392 k-points, bands at 180 k-points): 8 s on 16 vCPUs (AMD EPYC).", "Our DFT code, r²SCAN single point with density of states (8 atoms, 196 k-points, 1,568-point k-mesh for the density of states): 19 s on 4 vCPUs (AMD EPYC).", "Our DFT code, r²SCAN+SOC single point with density of states (8 atoms, 196 k-points, 1,568-point k-mesh for the density of states): 17 s on 16 vCPUs (AMD EPYC).", "Together these used 14 vCPU-minutes."]}}